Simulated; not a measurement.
{"formula": "ZrIrSn", "space_group": "P-62c", "property": "relaxed structure and ground state", "method": {"name": "revPBE+D3", "program": "dft", "in_general": "The crystal is relaxed with density functional theory in a plane-wave PAW code, using revPBE+D3, with spin. That is revPBE, a GGA functional, with the D3(BJ) correction for dispersion forces. DFT starts from a learned potential's guess (PET-MAD or PET-OMat) where that lies near the starting structure, and from the starting structure too where the guess goes far. A few collinear magnetic orders are tried wherever a moment survives, and the relaxation keeps the starting symmetry unless such an order lowers it. All this is at 0 K, for perfectly ordered crystals, without zero-point energy, spin–orbit coupling or a Hubbard U."}, "structure": {"cell": {"a": 7.31, "c": 7.24}, "sites": [["Zr", "6h", 0.0222, 0.4065, 0.25], ["Ir", "2b", 0, 0, 0.25], ["Ir", "4f", "1/3", "2/3", 0.5378], ["Sn", "6g", 0.7285, 0, 0]], "relaxed_in": "revPBE+D3", "starting_structure": "a calculated one from the Materials Project", "before_relaxation": {"space_group": "P-62c", "cell": {"a": 7.352, "c": 7.406}, "sites": [["Zr", "6h", 0.0189, 0.4045, 0.25], ["Ir", "2b", 0, 0, 0.25], ["Ir", "4f", "1/3", "2/3", 0.5385], ["Sn", "6g", 0.7296, 0, 0]]}}, "values": {"volume_Å3_per_atom": 18.61, "density_g_per_cm3": 11.96, "formation_energy_eV_per_atom": -0.796, "band_gap_eV": 0.0, "magnetic_order": "none"}, "notes_on_the_results": {"notes": ["Relaxed ZrIrSn: space group P-62c, 18 atoms in the primitive cell, 18.61 Å³ per atom, 11.96 g/cm³", "Neighbours: Zr has 5 Ir (2 at 2.83, 1 at 2.89 and 2 at 2.97 Å), 6 Sn (2 at 3.04, 2 at 3.06 and 2 at 3.21 Å) and 4 Zr (2 at 3.63 and 2 at 3.66 Å). Ir1 has 6 Sn at 2.69 Å and 3 Zr at 2.89 Å. Ir2 has 3 Sn at 2.71 Å, 6 Zr (3 at 2.83 and 3 at 2.97 Å) and 1 Ir at 3.07 Å. Sn has 4 Ir (2 at 2.69 and 2 at 2.71 Å) and 6 Zr (2 at 3.04, 2 at 3.06 and 2 at 3.21 Å). The shortest Sn–Sn distance is 3.44 Å.", "Formation energy: −0.796 eV per atom, from hcp Zr (space group P6_3/mmc), fcc Ir (space group Fm-3m) and white Sn (space group I4_1/amd; revPBE+D3 puts this form 96 meV per atom lower than grey Sn).", "Magnetism: no moments. No lower state came from starting with parallel spins.", "Band gap (revPBE+D3): none, so it is a metal. The density of states at the Fermi level, averaged over about 0.1 eV, is 0.42 per eV per atom."]}, "run_times": {"this_calculation": ["The learned potential PET-MAD, first guess at the structure, which DFT may not use (18 atoms): 11 s on 4 vCPUs (AMD EPYC).", "revPBE+D3 single point, 5 runs (18 atoms): from 15 s (5×5×5 k-mesh, light settings) to 39 s (7×7×7 k-mesh) on 4 vCPUs (AMD EPYC), summing to 2.2 min.", "revPBE+D3 relaxation (18 atoms, 5×5×5 k-mesh, 6 steps): 16 s on 16 vCPUs (AMD EPYC).", "revPBE+D3 single point with band energies (18 atoms, 6×6×6 k-mesh, bands at 80 k-points): 23 s on 16 vCPUs (AMD EPYC).", "s-dftd3, D3 dispersion energies at several volumes (18 atoms): 2 s on 4 vCPUs (AMD EPYC).", "Together these used 20 vCPU-minutes."]}}